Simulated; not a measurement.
{"fragment": "SiH2I", "formula": "SiH2I", "covered_by": "Cl*, 10 in the cell, or 9.0 a nm²", "face": "CoSi₂(111)", "about": "Part of a network of reactions for the thermal atomic layer deposition of CoSi2 on itself. The slab was cut from the crystal at rev-vdW-DF2's lattice (a = 5.349 Å), and is 10.7 Å thick, with its lowest 50% of atoms held and Si outermost. In rev-vdW-DF2 it had the lowest surface energy of 18 endings of 9 low-index faces that aren't polar, each in its smallest cell, at chemical potentials midway between those of the film's equilibria with its two neighbouring solids. In rev-vdW-DF2's tests of this slab with Cl, CO and an adatom, a finer k-mesh than the energies' moved an energy of adsorption by up to 0.02 eV (1.6%), a wider cell (where the site was the same) by 0.01 eV (1.2%), and more held layers by 0.09 eV (7.5%), where the percentages are of those energies' mean size.", "method": "Plane-wave PAW DFT in our DFT code. rev-vdW-DF2 made the structures and vibrations, from starts that learned potentials proposed, and r²SCAN+rVV10, optB88-vdW and RPBE are single points on those structures. optB88-vdW is close kin to rev-vdW-DF2, so their agreement shows little. RPBE has no dispersion, so it binds large fragments too weakly, to the slab and to each other. A star marks what is adsorbed. Energies are electronic, with no zero-point energy unless they say so. PET-MAD ran with D3 dispersion. The slab is Co36Si72, with its lowest 54 atoms held, in a cell of 1.12 nm² by 27.5 Å, with a dipole correction. Its k-mesh is 2×2 shifted for structures and 3×3 shifted for energies, which are extrapolated from a Gaussian smearing of 0.2 eV. Each energy had a search for lower electronic states. rev-vdW-DF2's also tested for a magnet, and the other methods have spin only where it found one. In a bond or a structure the slab's atoms are marked (s) and the layer's (l), and z is from the slab's highest atom under the layer alone. Atoms count as bonded within 1.22 times the sum of their covalent radii plus 0.1 Å, and hollows of different stacking aren't told apart. Wavenumbers are with the slab held still, so by the reduced mass the stretch of a bond to one of its atoms is too low, by up to about half where that atom is much the lighter. The layer is held still too, so the stretch of a heavy atom's bond to one of its light atoms can be several times too low. The layer's copies are spectators, and whatever the equation names is added to them. Every structure has that same count, which stay whole on the slab but are arranged anew, and its energy is taken against the layer alone, as its own search arranged it, which needn't be the lowest way. What is added can squeeze the spectators into the rest of a small cell, which can cost more than on a wide face at this coverage. Only a metal atom that is added, bare or in a complex, may bond to spectators, and not if one of its ligands is their like. Any other bond to one counts as another species, and so as another step. Whether such a layer would form, or last at a process's temperature, isn't tested here.", "the_layer_alone_in_rev-vdW-DF2": {"copies_by_their_bonds": {"Cl to 1 Si": 9, "Cl to 1 Co and 1 Si": 1}, "it_rebuilds_the_face": "It moves atoms of the slab by up to about 1.5 Å."}, "known_errors": ["Against 9 binding energies of H, O and small molecules on Ru, Rh and Ir, derived from measurements, the mean absolute error was 0.33 eV (29% of the mean size) in rev-vdW-DF2, 0.49 (43%) in r²SCAN+rVV10, 0.33 (29%) in optB88-vdW and 0.29 (25%) in RPBE. In rev-vdW-DF2, all of them were too strong. RPBE's error is mostly that of NH₃ and two alkanes, which it binds too weakly or not at all. In rev-vdW-DF2, 7 differences between them of over 0.2 eV (0.61 on average) were 25% off, and 100% had the right sign. So rev-vdW-DF2 missed our pass mark (0.2 eV and 25%, with differences under 50% off and 85% right in sign). Trends between faces are barely tested. No measured case had a halogen, a precursor or a large ligand, or was on Mo or a compound.", "That check is of clean faces. Among spectators only two values were checked, water's binding among O on Ru and CO's barrier to burning among O on Rh (with 0.44 of a layer, against the measured 0.5), and the mean absolute error was 0.18 eV (20% of the mean size) in rev-vdW-DF2, 0.33 (37%) in r²SCAN+rVV10, 0.18 (21%) in optB88-vdW and 0.27 (30%) in RPBE. These are too few for a pass.", "A lower arrangement may exist. A fragment that is no step's reactant has seldom had such a start.", "Of 161 random states and tops on covered faces, a search twice as long from another seed found one lower by over 0.1 eV for 29 (18%), by 1.12 eV at most, and only a higher one for 25. It found one for 1 of the 2 that had none.", "In 14 random cases with no spin in the narrower cells, VASP's r²SCAN+rVV10 gave the saddles' heights over their two ends within 0.008 eV of this program's on average (1.0% of their mean size), and 0.04 eV at worst."], "search": "The learned potential PET-MAD relaxed 121 starts, and then 64 changes to the lowest. Some were set aside, as it bonded to a spectator (30 starts); a spectator rose out of contact with the slab (9 starts). Another learned potential relaxed the lowest again. DFT relaxed 5 of the proposed structures.", "reaction": "SiH4(g) + HI(g) → SiH2I* + 1.5 H2(g)", "its_energy_eV": {"covered": {"rev-vdW-DF2": -0.16, "r²SCAN+rVV10": -0.09, "optB88-vdW": -0.18, "RPBE": 1.57, "range": "1.75 eV, 350% of their mean size (0.09 eV without RPBE)", "signs": "differ, but only by RPBE's"}, "clean": {"rev-vdW-DF2": -1.8, "r²SCAN+rVV10": -1.96, "optB88-vdW": -1.77, "RPBE": -1.09}}, "rise_from_the_clean_face_eV": {"rev-vdW-DF2": 1.64, "r²SCAN+rVV10": 1.86, "optB88-vdW": 1.59, "RPBE": 2.66, "range": "1.07 eV, 55% of their mean size (0.27 eV without RPBE)", "signs": "agree"}, "in_rev-vdW-DF2": {"bonded": "Si to 1 Co and 1 Si", "bonded_on_the_clean_face": "Si to 1 Co and 1 Si", "bonds_to_the_slab_Å": {"Si1–Co(s)": [2.36], "Si1–Si(s)": [2.9]}, "own_bonds_Å": {"Si1–H2": 1.48, "Si1–H3": 1.48, "Si1–I4": 2.55}, "bader_charge_e": 0.09, "bader_charges_e": {"Si1": 1.78, "H2": -0.63, "H3": -0.61, "I4": -0.46}, "work_function_eV": {"the_layer_alone": 5.88, "with_it": 5.6}, "wavenumbers_cm-1": "41 65 87 215 240 305 566 692 737 951 2201 2237", "to_the_nearest_spectators_Å": ["H2–Cl(l) 2.60", "Si1–Cl(l) 3.09", "Si1–Cl(l) 3.16"], "structure_Å": "Si1 0.00 0.00 1.53; H2 -0.06 -1.40 1.99; H3 1.10 0.64 2.29; I4 -2.11 0.87 2.67; Co(s) 0.05 0.22 -0.82; Si(s) -1.94 -0.76 -0.50; Cl(l) 0.45 -3.92 1.54; Cl(l) 0.40 3.05 1.71; Cl(l) 2.70 -1.65 1.42"}, "notes_on_the_results": {"doubts": ["SiH2I*, with the layer, moves an atom of the slab by about 1.18 Å, so it doesn't simply lie on the face as that was cut."]}, "run_times": ["a search for a fragment's layers with the learned potential PET-MAD (126 atoms): 2,509 s on 16 vCPUs (AMD EPYC).", "anneals by molecular dynamics, and relaxations with a learned potential, and not DFT (118 atoms): 99 s on one shared H100.", "relaxations with a learned potential, and not DFT, 2 runs (118 to 122 atoms): 2 s each on one shared H100.", "rev-vdW-DF2 relaxation of a slab in our DFT code, 10 runs (118 to 122 atoms): 76 to 334 s each on 16 vCPUs (AMD EPYC, Intel Xeon).", "rev-vdW-DF2 single point on a slab in our DFT code, with a search for lower electronic states, 3 runs (118 to 122 atoms): 29 to 479 s each on 16 vCPUs (AMD EPYC).", "a search for a fragment's poses with the learned potential PET-MAD (112 atoms): 257 s on 16 vCPUs (AMD EPYC).", "a search for a fragment's poses among spectators with the learned potential PET-MAD (122 atoms): 889 s on 16 vCPUs (Intel Xeon).", "r²SCAN+rVV10 single point on a slab in our DFT code, with a search for lower electronic states, 2 runs (118 to 122 atoms): 197 to 257 s each on 16 vCPUs (AMD EPYC, Intel Xeon).", "optB88-vdW single point on a slab in our DFT code, with a search for lower electronic states, 2 runs (118 to 122 atoms): 79 to 147 s each on 16 vCPUs (AMD EPYC, Intel Xeon).", "RPBE single point on a slab in our DFT code, with a search for lower electronic states, 2 runs (118 to 122 atoms): 58 to 121 s each on 16 vCPUs (AMD EPYC, Intel Xeon).", "rev-vdW-DF2 force constants of an adsorbate by finite differences in our DFT code (122 atoms): 497 s on 16 vCPUs (Intel Xeon)."]}